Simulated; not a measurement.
{"formula": "Sr12Ga6Al", "space_group": "Im-3", "property": "electric field gradients and quadrupole couplings", "method": {"name": "r²SCAN", "program": "dft", "known_error": "In our tests on 74 crystals, none a known magnet or with a U, 83 quadrupole couplings lay typically 10% from the measured ones, but small ones can be far off, and in four salts with nearly degenerate d orbitals Fe's Mössbauer splittings were mostly 1.6 to 3 times too large."}, "notes": ["The gradients are for atoms at rest. Vzz is the tensor's principal value of largest size. A coupling is the size of eQVzz/h, for the isotope's tabulated quadrupole moment Q (Stone, IAEA, INDC(NDS)-0833, 2021).", "The gradients are those of the magnetic state, whose order, uneven filling of the orbitals or slight distortion can give a site a gradient or an asymmetry that the structure's symmetry forbids. Where it makes a site's atoms differ, the largest is given. An NQR line leaves out the hyperfine field of that order, which would split it."], "caution": "Some of these results are doubtful; see the notes after them.", "structure": {"cell": {"a": 11.198}, "sites": [["Sr", "24g", 0, 0.1852, 0.2952], ["Ga", "12e", 0.1116, 0, 0.5], ["Al", "2a", 0, 0, 0]], "relaxed_in": "r²SCAN", "starting_structure": "a calculated one from the Alexandria database"}, "values": {"sites": {"Sr": {"Vzz_1e21_V_per_m2": 4.31, "asymmetry": 0.32, "isotope": "87Sr", "quadrupole_coupling_size_MHz": 31.8, "highest_NQR_line_MHz": 5.25}, "Ga": {"Vzz_1e21_V_per_m2": 5.31, "asymmetry": 0.52, "Vzz_axis": "along ⟨100⟩", "isotope": "69Ga", "quadrupole_coupling_size_MHz": 21.9, "highest_NQR_line_MHz": 11.5}, "Al": {"Vzz_1e21_V_per_m2": 0.0}}}, "ground_state": {"method": "r²SCAN", "program": "dft", "energy_above_hull_meV_per_atom": 89, "magnetic_order": "ferromagnetic"}, "notes_on_the_results": {"notes": ["By Löwdin's projections, Ga's p orbital along the axis of Vzz holds 0.72 electrons, and the two across it 0.83 each on average. These counts move charge from anions to cations, so they compare only between sites with like neighbours, and to about 0.03 electron. In our tests an imbalance of under 0.2 electron followed the gradient poorly.", "At Sr, a coarser mesh of k-points may change the gradient by up to a quarter, or by 0.04 × 10²¹ V/m² where it is small.", "The remaining notes are on the crystal's structure and ground state.", "DFT often gives a metal weak moments that the real one lacks, so this one's may not be real."]}, "run_times": {"this_property": ["r²SCAN single point with electric field gradients, 2 runs (19 atoms, spin-polarised): 20 s (5×5×5 k-mesh) and 61 s (256 k-points) on 16 vCPUs.", "r²SCAN single point (19 atoms, 5×5×5 k-mesh, spin-polarised): 60 s on 16 vCPUs (Intel Xeon).", "Together these used 38 vCPU-minutes."]}}